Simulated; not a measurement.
{"formula": "MnV5(PO4)6", "space_group": "P1", "property": "relaxed structure and formation energy", "method": {"name": "r²SCAN+U (U = 1.7 eV on Mn and 1 eV on V)", "program": "dft", "known_error": "On oxides and halides with a U in our tests, it missed measured formation enthalpies by 0.03 eV per atom and volumes by 1% on average. Its competing phases and elements may have used any of our builds. Put on one zero, their energies agreed within 0.13 meV per atom in nine of ten, but about one magnetic run in fifty ended in another state."}, "notes": ["A learned potential took the relaxation's first steps, and DFT finished it. No distortion of lower symmetry was looked for, except any that an order of spins or orbitals brings, so the crystal may be unstable against one.", "The hull is built from a list of measured and predicted phases of these elements, in the same method. Most of those were relaxed by a learned potential and then loosely by DFT, which in a few left the potential's cell as it was.", "The energies of the metals with a U, and of O₂, F₂ and Cl₂, each have a shift that is fitted to measured formation enthalpies.", "A label such as V1 counts that element's sites, in the structure's order.", "The formation energy is relative to Mn's fitted energy, V's fitted energy, black P (measured enthalpies usually start from red P or else from white P, which lies higher) and O₂'s fitted energy.", "In our tests on oxides, the gap in r²SCAN with a U missed measured ones by 0.5 eV on average, and was about as often too wide as too narrow.", "r²SCAN+U can choose the wrong magnetic order, or give one to a crystal that really has none.", "With a U, an order of the d orbitals can distort a crystal far more than it really does."], "caution": "Some of these results are doubtful; see the notes after them.", "values": {"formation_energy_eV_per_atom": -2.475, "energy_above_hull_meV_per_atom": 65, "band_gap_eV": 0.18, "gap_is_direct": true, "least_direct_gap_eV": 0.18, "density_g_per_cm3": 3.39, "volume_Å3_per_atom": 11.97, "magnetic_order": "ferrimagnetic", "kind_of_order_is_decided_in_this_method": false, "net_moment_μB_per_formula_unit": 10.0, "dimensions_of_bonding": 3, "is_polar": true, "nearest_neighbours_Å": {"P–O": 1.49, "V–O": 1.83, "Mn–O": 2.01}, "neighbours": {"Mn": "6 O at 2.01 to 2.29 Å [MnO₆ octahedron, uneven bonds, angles 72 to 107°]", "V1": "6 O at 1.89 to 2.05 Å [VO₆ octahedron, angles 77 to 99°]", "V2": "6 O at 2.12 to 2.20 Å", "V3": "6 O at 1.83 to 2.00 Å [VO₆ octahedron, angles 78 to 100°]", "V4": "6 O at 1.94 to 2.09 Å [VO₆ octahedron, angles 76 to 99°]", "V5": "6 O at 2.02 to 2.11 Å [VO₆ octahedron, angles 75 to 103°]", "P1, P2, P3, P4, P5 and P6": "4 O at 1.49 to 1.57 Å", "O1, O5 and O20": "1 P at 1.49 Å and 1 Mn at 2.01 to 2.02 Å (P–O–Mn 139 to 142°)", "O2, O6, O7, O10, O11, O14, O15, O19 and O23": "1 P at 1.56 to 1.57 Å and 2 V at 1.97 to 2.20 Å", "O3, O18 and O22": "1 P at 1.53 to 1.54 Å, 1 V at 2.02 to 2.08 Å and 1 Mn at 2.22 to 2.29 Å", "O4, O8, O9, O12, O13, O16, O17, O21 and O24": "1 P at 1.50 to 1.55 Å and 1 V at 1.83 to 1.99 Å (P–O–V 151 to 157°)"}, "shortest_distances_of_other_pairs_Å": {"V–V": 2.89, "Mn–V": 2.98}, "lowest_mixture_of_other_formulas": [{"formula": "VPO4", "space_group": "Cmcm", "share_of_atoms": 0.667, "formation_energy_eV_per_atom": -2.574, "structure_is_from": "the Materials Project"}, {"formula": "Mn(VO)2(PO4)2", "space_group": "P2_1/c", "share_of_atoms": 0.139, "formation_energy_eV_per_atom": -2.49, "structure_is_by_analogy": true}, {"formula": "Mn2P2O7", "space_group": "C2/m", "share_of_atoms": 0.102, "formation_energy_eV_per_atom": -2.459}, {"formula": "VP2O7", "space_group": "P-1", "share_of_atoms": 0.093, "formation_energy_eV_per_atom": -2.462, "structure_is_from": "Alexandria"}], "energy_above_that_mixture_meV_per_atom": 65}, "structure": {"cell": {"a": 8.341, "b": 8.349, "c": 8.448, "alpha": 61.4, "beta": 61.53, "gamma": 61.85}, "sites": [["Mn", "1a", 0, 0, 0], ["V", "1a", 0.208, 0.207, 0.2075], ["V", "1a", 0.3523, 0.3547, 0.3525], ["V", "1a", 0.4996, 0.4989, 0.4961], ["V", "1a", 0.7095, 0.7117, 0.7105], ["V", "1a", 0.8539, 0.8537, 0.8515], ["P", "1a", 0.103, 0.4026, 0.8012], ["P", "1a", 0.3086, 0.8978, 0.5976], ["P", "1a", 0.4033, 0.803, 0.1017], ["P", "1a", 0.5991, 0.3077, 0.8949], ["P", "1a", 0.8006, 0.1027, 0.4004], ["P", "1a", 0.8996, 0.6, 0.3063], ["O", "1a", 0.0347, 0.2568, 0.8194], ["O", "1a", 0.1015, 0.441, 0.287], ["O", "1a", 0.109, 0.8971, 0.7487], ["O", "1a", 0.1692, 0.3503, 0.9639], ["O", "1a", 0.2581, 0.823, 0.0333], ["O", "1a", 0.2638, 0.4307, 0.6013], ["O", "1a", 0.2891, 0.1008, 0.4416], ["O", "1a", 0.3496, 0.9657, 0.1708], ["O", "1a", 0.3678, 0.7433, 0.5137], ["O", "1a", 0.4283, 0.6021, 0.2623], ["O", "1a", 0.4419, 0.2872, 0.0953], ["O", "1a", 0.4614, 0.8603, 0.6697], ["O", "1a", 0.5174, 0.3661, 0.7398], ["O", "1a", 0.6001, 0.2626, 0.4282], ["O", "1a", 0.6064, 0.7957, 0.9477], ["O", "1a", 0.6692, 0.4628, 0.86], ["O", "1a", 0.7428, 0.5152, 0.3633], ["O", "1a", 0.7505, 0.108, 0.8978], ["O", "1a", 0.7926, 0.9458, 0.6007], ["O", "1a", 0.8214, 0.0371, 0.2542], ["O", "1a", 0.8614, 0.6664, 0.461], ["O", "1a", 0.9013, 0.7508, 0.1087], ["O", "1a", 0.9475, 0.6058, 0.7909], ["O", "1a", 0.9646, 0.1717, 0.35]], "relaxed_in": "r²SCAN+U (U = 1.7 eV on Mn and 1 eV on V)", "before_relaxation": {"source": "a calculated one from the Alexandria database", "space_group": "R3", "cell": {"a": 8.661, "c": 20.853}, "sites": [["Mn", "3a", 0, 0, 0], ["V", "3a", 0, 0, 0.1447], ["V", "3a", 0, 0, 0.2896], ["V", "3a", 0, 0, 0.5016], ["V", "3a", 0, 0, 0.6462], ["V", "3a", 0, 0, 0.7919], ["P", "9b", 0.0018, 0.2995, 0.8957], ["P", "9b", 0.0024, 0.7078, 0.3985], ["O", "9b", 0.0001, 0.8027, 0.3374], ["O", "9b", 0.0069, 0.1755, 0.566], ["O", "9b", 0.0069, 0.2161, 0.9579], ["O", "9b", 0.0218, 0.8219, 0.4581], ["O", "9b", 0.0227, 0.8319, 0.0777], ["O", "9b", 0.1443, 0.4726, 0.5026], ["O", "9b", 0.168, 0.6799, 0.3923], ["O", "9b", 0.1691, 0.4885, 0.8841]]}}, "notes_on_the_results": {"notes": ["The crystal's relaxation began in space group R3 with 36 atoms in the primitive cell, and didn't keep that symmetry.", "Through its 6 O, Mn shares a face with 1 V, and corners with 6 P. Through their 6 O, V1, V3 and V4 each share a face with 1 V, and corners with 6 P. Through its 6 O, V2 shares faces with 2 V, and corners with 6 P. Through its 6 O, V5 shares faces with 1 Mn and 1 V, and corners with 6 P. Through its 4 O, each P shares corners with 1 Mn and 5 V.", "No other structure of this formula was found to lie lower.", "The magnetic order is undecided, since the lowest states are too close to rank with confidence.", "Occupations of the d shells' natural orbitals, out of 1 for each spin, with U = 1.7 eV on Mn and 1 eV on V: Mn, majority 0.99 × 3, 0.98, 0.95 and minority 0.09, 0.08, 0.03 × 3; V5, majority 0.99, 0.98, 0.23, 0.20, 0.16 and minority 0.19, 0.17, 0.09, 0.06 × 2; V4, majority 0.98 × 2, 0.23, 0.20, 0.14 and minority 0.20, 0.18, 0.10, 0.07 × 2; V3, majority 0.99, 0.31, 0.30, 0.27, 0.25 and minority 0.27, 0.26, 0.17 × 2, 0.11. Other sites are left out.", "The electrons with a U may settle in several states, and this is the lowest that a search found in this cell. The orbitals with a U have less symmetry than the starting structure, and the atoms were free to follow.", "The band gap is direct, at the zone-boundary point k = (0, 0, 0.5). Both edges of the gap belong to the majority spin. The valence bands are as high at the zone-boundary point k = (0.5, 0, 0), to within 0.01 eV. Here k is in the reciprocal axes of the conventional cell."]}, "run_times": {"relaxation_and_ground_state": ["The learned potential PET-OMat, first guess at the structure, which DFT may not use (36 atoms): 11 s on 4 vCPUs (AMD EPYC).", "r²SCAN+U single point, 76 runs (spin-polarised): from 42 s (36 atoms, 3×3×3 k-mesh) to 35 min (72 atoms, 18 k-points, light settings) on 16 vCPUs (AMD EPYC), summing to 7.0 h.", "r²SCAN+U search for the lowest filling of the orbitals, 3 runs (36 atoms, spin-polarised, light settings): from 2.3 min (8 k-points) to 30 min (9 k-points) on 4 vCPUs (AMD EPYC), summing to 42 min.", "r²SCAN+U single point, 9 runs (spin-polarised): from 19 s to 2.0 min (both of those: 36 atoms, 3×3×3 k-mesh, light settings) on 16 vCPUs (AMD EPYC), summing to 10 min.", "r²SCAN+U relaxation, 7 runs (36 atoms, spin-polarised): from 4.6 min (50 k-points, 15 steps) to 20 min (5×5×5 k-mesh, 26 steps) on 16 vCPUs (AMD EPYC), summing to 80 min.", "r²SCAN+U single point, with its SCF unconverged (72 atoms, 18 k-points, spin-polarised, light settings): 6.8 min on 16 vCPUs (AMD EPYC).", "r²SCAN+U single point with band energies, 2 runs (36 atoms, 5×5×5 k-mesh, spin-polarised): 2.4 min (bands at 77 k-points) and 4.1 min (bands at 231 k-points) on 16 vCPUs (AMD EPYC).", "Together these used 142 vCPU-hours."]}}